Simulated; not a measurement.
{"formula": "Ti3Nb3Sn2", "space_group": "Pmm2", "property": "magnetic ground state among collinear orders", "method": {"name": "r²SCAN", "program": "dft", "known_error": "On metals with no moment on V to Ni or in an f shell in our tests, it told rightly whether a magnet has a net moment or is an antiferromagnet in 4 of 7, gave moments to 7 of 18 that have no magnetic order, and made weak magnets' moments several times too large. Its competing phases and elements may have used any of our builds. Put on one zero, their energies agreed within 0.13 meV per atom in nine of ten, but about one magnetic run in fifty ended in another state."}, "notes": ["The moments are spins alone, and a site's is that within a sphere whose radius is about 0.4 of its atom's shortest bond.", "A label such as Ti1 counts that element's sites, in the structure's order.", "The values with spin–orbit coupling rest on a further run, with no atom moved and the spins started along c. All the others leave it out.", "The polarisation is averaged over about 0.1 eV.", "r²SCAN can give a metal moments that are too large, or that the real one lacks, and can choose the wrong order."], "caution": "Some of these results are doubtful; see the notes after them.", "values": {"magnetic_order": "ferromagnetic", "kind_of_order_is_decided_in_this_method": true, "net_moment_μB_per_formula_unit": 3.48, "magnetisation_T": 0.28, "site_moments_μB": {"Ti1": 0.5, "Ti2": 0.79, "Nb2": 0.13}, "spin_polarisation_at_fermi_level_percent": 14, "with_spin_orbit": {"sizes_of_spin_moments_μB": {"Ti": {"from": 0.5, "to": 0.78}}, "net_spin_moment_μB_per_formula_unit": 3.43}, "without_it_on_the_same_k_points": {"sizes_of_spin_moments_μB": {"Ti": {"from": 0.5, "to": 0.79}}, "net_spin_moment_μB_per_formula_unit": 3.44}, "list_of_orders": [{"order": "parallel spins", "energy_meV_per_magnetic_atom": 0}, {"order": "spins opposed in none of the Ti2–Ti2 pairs at 2.65 Å, all of the Ti1–Ti2 pairs at 4.91 Å and none of the Ti2–Ti2 pairs at 5.25 Å", "energy_meV_per_magnetic_atom": 9.5}, {"order": "spins opposed in half of the Ti2–Ti2 pairs at 2.65 Å and all at 5.25 Å (0.6 μB on only 2/3 of the Ti)", "energy_meV_per_magnetic_atom": 9.7}, {"order": "spins opposed in all of the Ti2–Ti2 pairs at 2.65 Å, half of the Ti1–Ti2 pairs at 4.91 Å and all of the Ti2–Ti2 pairs at 5.25 Å (0.2 μB on Ti)", "energy_meV_per_magnetic_atom": 29}]}, "structure": {"cell": {"a": 5.25, "b": 5.306, "c": 5.288}, "sites": [["Ti", "1a", 0, 0, 0], ["Ti", "2h", 0.5, 0.25, 0.2566], ["Nb", "1a", 0, 0, 0.5005], ["Nb", "2f", 0.2471, 0.5, 0.7405], ["Sn", "1b", 0, 0.5, 0.2425], ["Sn", "1c", 0.5, 0, 0.7539]], "relaxed_in": "r²SCAN", "starting_structure": "a calculated one from the Open Quantum Materials Database"}, "ground_state": {"method": "r²SCAN", "program": "dft", "energy_above_hull_meV_per_atom": 56}, "notes_on_the_results": {"notes": ["By their coarse meshes of k-points, the list's energies can be several meV off.", "Another structure of this formula, one from the Materials Project in space group R32, lies 12 meV per atom below the crystal.", "This is the lowest state found from 17 collinear starts. The list's distances and energies, per Ti, are from rougher runs with fewer k-points, on the structure relaxed from parallel spins. With the two compared states relaxed and with the full k-points, the best other state (spins opposed in half of the Ti2–Ti2 pairs at 2.65 Å, none of Ti1–Ti2 at 4.91 Å and none of Ti2–Ti2 at 5.25 Å) lies 6.4 meV per Ti higher. The list leaves out further states, from +12.0 up."]}}